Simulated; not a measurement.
{"formula": "CaBO2(OH)", "space_group": "P2_1", "property": "spin–orbit splittings at the band edges", "method": {"name": "r²SCAN with spin–orbit coupling", "program": "dft", "known_error": "In our tests on 11 semiconductors with no atom heavier than tellurium, r²SCAN's split-off energies were typically 5% under the measured ones (in Carrier and Wei, arXiv:cond-mat/0403409), while its gaps are usually too narrow, and its spin splittings have had only one test against measurement (Sakano et al., arXiv:1205.3005)."}, "notes": ["The bands, and so the gap, were made self-consistent with spin–orbit coupling, with no atom moved.", "Coordinates of k are in the reciprocal axes of the conventional cell.", "The remaining notes are on the crystal's structure and ground state.", "The gap in r²SCAN is typically 20 to 30% too narrow, by our tests."], "caution": "The crystal's structure or ground state is in some doubt; see the notes after the results.", "values": {"r²SCAN_gap_without_the_coupling_eV": 5.23, "r²SCAN_gap_with_the_coupling_eV": 5.23, "valence_top_at": "zone-boundary point k = (0, 0, 0.5)", "conduction_bottom_at": "Γ", "valence_spin_splitting_meV": 0, "valence_spin_splitting_coefficient_α_eV_Å": "under 0.05", "conduction_spin_splitting_meV": 0, "conduction_spin_splitting_coefficient_α_eV_Å": "under 0.05"}, "structure": {"cell": {"a": 3.545, "b": 5.418, "c": 6.703, "beta": 93.51}, "sites": [["Ca", "2a", 0.2532, 0, 0.1442], ["H", "2a", 0.4549, 0.1889, 0.5003], ["B", "2a", 0.2693, 0.0055, 0.725], ["O", "2a", 0.2324, 0.7807, 0.8085], ["O", "2a", 0.2361, 0.2187, 0.8293], ["O", "2a", 0.3748, 0.0197, 0.524]], "relaxed_in": "r²SCAN", "starting_structure": "a calculated one from the Materials Project"}, "ground_state": {"method": "r²SCAN", "program": "dft", "energy_above_hull_meV_per_atom": 8, "magnetic_order": "none"}, "notes_on_the_results": {"notes": ["Without the coupling, neither edge is a threefold level that lies clear of the other bands, so no split-off energy is given.", "Spins at the valence edge: the band's two branches lie within 1 meV of each other. Near the zone-boundary point k = (0, 0, 0.5) they have no splitting that is linear in k, or one with a coefficient under 0.05 eV Å.", "Spins at the conduction edge: the band's two branches lie within 1 meV of each other. Near Γ they have no splitting that is linear in k, or one with a coefficient under 0.05 eV Å.", "The remaining notes are on the crystal's structure and ground state.", "The crystal lies 8 meV per atom above another structure of this formula, one from the Materials Project in space group P2_1/c."]}, "run_times": {"this_property": ["r²SCAN+SOC single point with band energies (12 atoms, 72 k-points, with a search for the band edges over many further k-points): 31 s on 16 vCPUs (Intel Xeon)."]}}